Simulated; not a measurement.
{"formula": "MnSb4S7", "space_group": "C2/m", "property": "relaxed structure and formation energy", "method": {"name": "r²SCAN+rVV10", "program": "dft", "known_error": "On layered crystals in our tests, it missed measured formation enthalpies by 0.08 eV per atom and volumes by 1.9% on average. Its competing phases and elements may have used one too. Put on one zero, their energies agreed within 0.13 meV per atom in nine of ten, but about one magnetic run in fifty ended in another state."}, "notes": ["A learned potential took the relaxation's first steps, and DFT finished it. No distortion of lower symmetry was looked for, except any that an order of spins or orbitals brings, so the crystal may be unstable against one.", "The values with spin–orbit coupling rest on a further run, with no atom moved and the spins started along c. All the others leave it out.", "The hull is built from a list of measured and predicted phases of these elements, in the same method. Most of those were relaxed by a learned potential and then loosely by DFT, which in a few left the potential's cell as it was.", "In our tests the cohesive energies of 22 transition metals missed by 0.4 eV per atom on average, and a compound carries its elements' errors in proportion.", "A label such as Sb1 counts that element's sites, in the structure's order.", "Our list of phases has no other structure of this formula, so none was compared.", "A non-collinear magnetic order, of which none was calculated, may be lower.", "Its gap is called direct or indirect in the zone of the magnetic cell, which is twice as large as the crystal's primitive cell and folds its bands.", "Without a U, the gap in r²SCAN+rVV10 of a compound with moments on an open d shell can be several times too narrow.", "With spin–orbit coupling a gap in r²SCAN+rVV10 is usually too narrow, so it needn't be nearer the real one than the gap without.", "r²SCAN+rVV10 can choose the wrong magnetic order, or give one to a crystal that really has none."], "values": {"formation_energy_eV_per_atom": -0.429, "energy_above_hull_meV_per_atom": 21, "cohesive_energy_eV_per_atom": 3.44, "band_gap_eV": 0.78, "gap_is_direct": false, "least_direct_gap_eV": 0.89, "density_g_per_cm3": 4.49, "volume_Å3_per_atom": 23.61, "magnetic_order": "antiferromagnetic", "kind_of_order_is_decided_in_this_method": true, "net_moment_μB_per_formula_unit": 0.0, "formation_energy_with_spin_orbit_eV_per_atom": -0.42, "band_gap_with_spin_orbit_eV": 0.66, "dimensions_of_bonding": 2, "is_polar": false, "nearest_neighbours_Å": {"Mn–S": 2.46, "Sb–S": 2.49}, "neighbours": {"Mn": "6 S (2 at 2.46 and 4 at 2.66 Å) [MnS₆ octahedron, angles 85 to 95°]", "Sb1": "6 S (1 at 2.54, 4 at 2.72 and 1 at 3.03 Å)", "Sb2": "5 S (1 at 2.49, 2 at 2.61 and 2 at 3.00 Å) [2 more S at 3.53 Å]", "S1": "4 Sb at 2.72 Å", "S2": "1 Mn at 2.46 Å and 3 Sb (2 at 2.61 and 1 at 3.03 Å)", "S3": "3 Sb (1 at 2.54 and 2 at 2.72 Å)", "S4": "3 Sb (1 at 2.49 and 2 at 3.00 Å) and 2 Mn at 2.66 Å"}, "shortest_distances_of_other_pairs_Å": {"Sb–Sb": 3.74, "Mn–Sb": 3.75, "Mn–Mn": 3.87}, "lowest_mixture_of_other_formulas": [{"formula": "Sb2S3", "space_group": "Pnma", "share_of_atoms": 0.833, "formation_energy_eV_per_atom": -0.319, "structure_is_from": "the Materials Project"}, {"formula": "MnS", "space_group": "F-43m", "share_of_atoms": 0.167, "formation_energy_eV_per_atom": -1.103, "structure_is_from": "the Materials Project"}], "energy_above_that_mixture_meV_per_atom": 21}, "structure": {"cell": {"a": 12.664, "b": 3.867, "c": 11.954, "beta": 104.56}, "sites": [["Mn", "2a", 0, 0, 0], ["Sb", "4i", 0.1232, 0, 0.4339], ["Sb", "4i", 0.3255, 0, 0.1546], ["S", "2d", 0, 0.5, 0.5], ["S", "4i", 0.0314, 0, 0.8047], ["S", "4i", 0.2545, 0, 0.6334], ["S", "4i", 0.3513, 0, 0.9545]], "relaxed_in": "r²SCAN+rVV10", "before_relaxation": {"source": "a calculated one, made by putting other elements into a structure from the Materials Project or the Crystallography Open Database and relaxing it with the learned potential PET-OMat", "space_group": "C2/m", "cell": {"a": 12.817, "b": 3.908, "c": 12.254, "beta": 103.92}, "sites": [["Mn", "2a", 0, 0, 0], ["Sb", "4i", 0.1231, 0, 0.4343], ["Sb", "4i", 0.3249, 0, 0.1499], ["S", "2d", 0, 0.5, 0.5], ["S", "4i", 0.0345, 0, 0.8109], ["S", "4i", 0.2522, 0, 0.627], ["S", "4i", 0.3524, 0, 0.9546]]}}, "notes_on_the_results": {"notes": ["Through its 6 S, Mn shares edges with 2 Mn and 6 Sb, and corners with 6 Sb. Through its 6 S, Sb1 shares edges with 5 Sb, and corners with 1 Mn and 4 Sb (Sb–S–Sb 115 to 180°). Through its 5 S, Sb2 shares edges with 3 Mn and 4 Sb, and corners with 2 Mn and 2 Sb (Sb–S–Sb 115°).", "The strongest bonds, judged by their lengths, form layers and chains, and the shortest contact between those is Sb–S at 3.00 Å. That joins two of one kind of part, and not parts of different kinds.", "The formation energy is relative to antiferromagnetic δ-Mn (lower in r²SCAN+rVV10 than its usual form), rhombohedral Sb and orthorhombic S₈.", "The MnS in the mixture lies 13 meV per atom below its usual form, which is in space group Fm-3m (COD 9008675).", "The relaxed crystal is itself among the listed phases, one built by analogy with a form of Bi₄MnS₇."]}, "run_times": {"relaxation_and_ground_state": ["The learned potential PET-OMat, first guess at the structure, which DFT may not use (12 atoms): 15 s on 4 vCPUs (AMD EPYC).", "r²SCAN+rVV10 single point (12 atoms, 36 k-points, spin-polarised): 13 s on 4 vCPUs (Intel Xeon Platinum 8488C).", "r²SCAN+rVV10 single point (12 atoms, 192 k-points, spin-polarised): 3 s on one H100 GPU.", "r²SCAN+rVV10 single point, 8 runs (spin-polarised, light settings): from 8 s (12 atoms, 96 k-points) to 18 s (24 atoms, 40 k-points) on 16 vCPUs (AMD EPYC), summing to 88 s.", "r²SCAN+rVV10 relaxation (12 atoms, 80 k-points, spin-polarised, 9 steps): 61 s on 4 vCPUs (Intel Xeon 6975P-C).", "r²SCAN+rVV10 relaxation (12 atoms, 150 k-points, spin-polarised, 2 steps): 3 s on one H100 GPU.", "r²SCAN+rVV10 relaxation, 2 runs (spin-polarised): 15 s (12 atoms, 180 k-points, 2 steps) and 58 s (24 atoms, 90 k-points, 6 steps) on 16 vCPUs (AMD EPYC).", "r²SCAN+rVV10 single point with band energies, 4 runs (24 atoms, spin-polarised): from 17 s (24 k-points, bands at 14 k-points) to 84 s (90 k-points, bands at 145 k-points) on 16 vCPUs (AMD EPYC), summing to 2.9 min.", "r²SCAN+rVV10+SOC single point with band energies, 2 runs (24 atoms, 24 k-points): 6.2 min (bands at 14 k-points) and 54 min (with a search for the band edges over many further k-points) on 16 vCPUs (AMD EPYC).", "Together these used 18 vCPU-hours and 6 s of an H100."]}}